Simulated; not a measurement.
{"series": "A free film of rutile (P4₂/mnm) TiO2 with (100) faces, 6 layers of cations thick, in a 2×2 cell, at its crystal's own lattice, with n × (O replaced by 2 F) on each face of the cell", "what_changes": "the number n", "about": "These values are gathered from the members' own records, and the series may have further members that aren't given here. A pair of members is compared in the methods that have both. The methods disagree on it if two put it in opposite orders, each by more than any stated margin, and it's otherwise too close to tell if one is within that margin. Signs are counted likewise. A percentage is null where the mean size is within the margin. Agreement between methods doesn't show that they're right.", "quantities": [{"quantity": "the mean surface energy of its two faces, against free HF and H2O at 0 K, in J/m²", "methods_and_checks": ["Single points, in VASP unless another code is named, on r²SCAN+rVV10 structures that the learned potential PET-MAD searched, at 0 K with static nuclei. One-shot HSE06 is HSE06's energy and levels on r²SCAN+rVV10's orbitals, without self-consistency. It hasn't been checked against measurements. A search with twice the effort, from another seed, found a lower form, by over 0.02 J/m², in 3 of 34 films with an ending or moved ions that keep their phase. The largest gain was 0.09 J/m², or 8% of their mean surface energy. The records give the forms so found, but a film with no such start may have missed as much."], "members": [{"member": "n = 1", "r²SCAN+rVV10": 0.668, "r²SCAN": 0.442, "PBEsol": 0.397, "LDA": 0.589, "one-shot HSE06": 0.348}, {"member": "n = 3", "r²SCAN+rVV10": -0.275, "r²SCAN": -0.455, "PBEsol": -0.378, "LDA": -0.341, "one-shot HSE06": -0.42}], "agreement": {"margin": 0.02, "all methods": {"on_each_member's_sign": {"agree": 2, "disagree": 0}, "on_each_pair's_order": {"agree": 1, "disagree": 0}}, "r²SCAN against r²SCAN+rVV10": {"on_each_member's_sign": {"agree": 2, "disagree": 0}, "on_each_pair's_order": {"agree": 1, "disagree": 0}, "mean_difference": -0.203, "mean_absolute_difference_as_percent_of_the_mean_size": 43.1, "mean_absolute_difference_in_changes_between_members_as_percent_of_their_mean_size": 4.9}, "PBEsol against r²SCAN+rVV10": {"on_each_member's_sign": {"agree": 2, "disagree": 0}, "on_each_pair's_order": {"agree": 1, "disagree": 0}, "mean_difference": -0.187, "mean_absolute_difference_as_percent_of_the_mean_size": 39.7, "mean_absolute_difference_in_changes_between_members_as_percent_of_their_mean_size": 17.8}, "LDA against r²SCAN+rVV10": {"on_each_member's_sign": {"agree": 2, "disagree": 0}, "on_each_pair's_order": {"agree": 1, "disagree": 0}, "mean_difference": -0.0725, "mean_absolute_difference_as_percent_of_the_mean_size": 15.4, "mean_absolute_difference_in_changes_between_members_as_percent_of_their_mean_size": 1.4}, "one-shot HSE06 against r²SCAN+rVV10": {"on_each_member's_sign": {"agree": 2, "disagree": 0}, "on_each_pair's_order": {"agree": 1, "disagree": 0}, "mean_difference": -0.233, "mean_absolute_difference_as_percent_of_the_mean_size": 49.3, "mean_absolute_difference_in_changes_between_members_as_percent_of_their_mean_size": 18.6}}}, {"quantity": "the film's energy over the compound's usual crystal, against free HF and H2O at 0 K, in meV per cation", "methods_and_checks": ["Single points, in VASP unless another code is named, on r²SCAN+rVV10 structures that the learned potential PET-MAD searched, at 0 K with static nuclei. One-shot HSE06 is HSE06's energy and levels on r²SCAN+rVV10's orbitals, without self-consistency. It hasn't been checked against measurements. A search with twice the effort, from another seed, found a lower form, by over 0.02 J/m², in 3 of 34 films with an ending or moved ions that keep their phase. The largest gain was 0.09 J/m², or 8% of their mean surface energy. The records give the forms so found, but a film with no such start may have missed as much."], "members": [{"member": "n = 1", "r²SCAN+rVV10": 188.0, "r²SCAN": 124.3, "PBEsol": 111.8, "LDA": 165.9, "one-shot HSE06": 98.0}, {"member": "n = 3", "r²SCAN+rVV10": -77.4, "r²SCAN": -128.1, "PBEsol": -106.4, "LDA": -96.1, "one-shot HSE06": -118.1}], "agreement": {"margin": 3.0, "all methods": {"on_each_member's_sign": {"agree": 2, "disagree": 0}, "on_each_pair's_order": {"agree": 1, "disagree": 0}}, "r²SCAN against r²SCAN+rVV10": {"on_each_member's_sign": {"agree": 2, "disagree": 0}, "on_each_pair's_order": {"agree": 1, "disagree": 0}, "mean_difference": -57.2, "mean_absolute_difference_as_percent_of_the_mean_size": 43.1, "mean_absolute_difference_in_changes_between_members_as_percent_of_their_mean_size": 4.9}, "PBEsol against r²SCAN+rVV10": {"on_each_member's_sign": {"agree": 2, "disagree": 0}, "on_each_pair's_order": {"agree": 1, "disagree": 0}, "mean_difference": -52.6, "mean_absolute_difference_as_percent_of_the_mean_size": 39.6, "mean_absolute_difference_in_changes_between_members_as_percent_of_their_mean_size": 17.8}, "LDA against r²SCAN+rVV10": {"on_each_member's_sign": {"agree": 2, "disagree": 0}, "on_each_pair's_order": {"agree": 1, "disagree": 0}, "mean_difference": -20.4, "mean_absolute_difference_as_percent_of_the_mean_size": 15.4, "mean_absolute_difference_in_changes_between_members_as_percent_of_their_mean_size": 1.3}, "one-shot HSE06 against r²SCAN+rVV10": {"on_each_member's_sign": {"agree": 2, "disagree": 0}, "on_each_pair's_order": {"agree": 1, "disagree": 0}, "mean_difference": -65.3, "mean_absolute_difference_as_percent_of_the_mean_size": 49.2, "mean_absolute_difference_in_changes_between_members_as_percent_of_their_mean_size": 18.6}}}, {"quantity": "the film's gap, in eV", "methods_and_checks": ["Single points, in VASP unless another code is named, on r²SCAN+rVV10 structures that the learned potential PET-MAD searched, at 0 K with static nuclei. One-shot HSE06 is HSE06's energy and levels on r²SCAN+rVV10's orbitals, without self-consistency. The crystals' ionisation energies in HSE06, one-shot or self-consistent, against 9 from photoemission on oxides and GaN: 7% off on average (our mark is 10%), and 3 are too large in size; the changes between them are 71% off (mark 50%), and 24 of 27 go the right way. This missed our marks. A search with twice the effort, from another seed, found a lower form, by over 0.02 J/m², in 3 of 34 films with an ending or moved ions that keep their phase. The largest gain was 0.09 J/m², or 8% of their mean surface energy. The records give the forms so found, but a film with no such start may have missed as much. One-shot gaps are wider than self-consistent ones by 10% in TiO2, 32% in CeO2, and within 5% of them in our other compounds that had both."], "members": [{"member": "n = 1", "r²SCAN+rVV10": 2.61, "one-shot HSE06": 4.21}, {"member": "n = 3", "r²SCAN+rVV10": 2.58, "one-shot HSE06": 4.19}], "agreement": {"margin": 0.05, "one-shot HSE06 against r²SCAN+rVV10": {"on_each_member's_sign": {"agree": 2, "disagree": 0}, "on_each_pair's_order": {"agree": 0, "disagree": 0, "too_close_to_tell": 1}, "mean_difference": 1.61, "mean_absolute_difference_as_percent_of_the_mean_size": 61.8, "mean_absolute_difference_in_changes_between_members_as_percent_of_their_mean_size": null}}}, {"quantity": "the crystal's ionisation energy through the film's faces, as their mean, in eV", "methods_and_checks": ["Single points, in VASP unless another code is named, on r²SCAN+rVV10 structures that the learned potential PET-MAD searched, at 0 K with static nuclei. One-shot HSE06 is HSE06's energy and levels on r²SCAN+rVV10's orbitals, without self-consistency. The crystals' ionisation energies in HSE06, one-shot or self-consistent, against 9 from photoemission on oxides and GaN: 7% off on average (our mark is 10%), and 3 are too large in size; the changes between them are 71% off (mark 50%), and 24 of 27 go the right way. This missed our marks. A search with twice the effort, from another seed, found a lower form, by over 0.02 J/m², in 3 of 34 films with an ending or moved ions that keep their phase. The largest gain was 0.09 J/m², or 8% of their mean surface energy. The records give the forms so found, but a film with no such start may have missed as much. One-shot gaps are wider than self-consistent ones by 10% in TiO2, 32% in CeO2, and within 5% of them in our other compounds that had both."], "members": [{"member": "n = 1", "r²SCAN+rVV10": 7.86, "one-shot HSE06": 8.55}, {"member": "n = 3", "r²SCAN+rVV10": 8.46, "one-shot HSE06": 9.15}], "agreement": {"margin": 0.05, "one-shot HSE06 against r²SCAN+rVV10": {"on_each_member's_sign": {"agree": 2, "disagree": 0}, "on_each_pair's_order": {"agree": 1, "disagree": 0}, "mean_difference": 0.69, "mean_absolute_difference_as_percent_of_the_mean_size": 8.5, "mean_absolute_difference_in_changes_between_members_as_percent_of_their_mean_size": 0.0}}}, {"quantity": "the energy of the change from the bare film, against free HF and H2O at 0 K, in eV for each (O replaced by 2 F)", "methods_and_checks": ["Single points, in VASP unless another code is named, on r²SCAN+rVV10 structures that the learned potential PET-MAD searched, at 0 K with static nuclei. One-shot HSE06 is HSE06's energy and levels on r²SCAN+rVV10's orbitals, without self-consistency. It hasn't been checked against measurements. A search with twice the effort, from another seed, found a lower form, by over 0.02 J/m², in 3 of 34 films with an ending or moved ions that keep their phase. The largest gain was 0.09 J/m², or 8% of their mean surface energy. The records give the forms so found, but a film with no such start may have missed as much."], "members": [{"member": "n = 1", "r²SCAN+rVV10": -1.674, "r²SCAN": -1.616, "PBEsol": -1.404, "LDA": -1.632, "one-shot HSE06": -1.363}, {"member": "n = 3", "r²SCAN+rVV10": -1.619, "r²SCAN": -1.548, "PBEsol": -1.341, "LDA": -1.592, "one-shot HSE06": -1.319}], "agreement": {"margin": 0.03, "all methods": {"on_each_member's_sign": {"agree": 2, "disagree": 0}, "on_each_pair's_order": {"agree": 1, "disagree": 0}}, "r²SCAN against r²SCAN+rVV10": {"on_each_member's_sign": {"agree": 2, "disagree": 0}, "on_each_pair's_order": {"agree": 1, "disagree": 0}, "mean_difference": 0.0645, "mean_absolute_difference_as_percent_of_the_mean_size": 3.9, "mean_absolute_difference_in_changes_between_members_as_percent_of_their_mean_size": 23.6}, "PBEsol against r²SCAN+rVV10": {"on_each_member's_sign": {"agree": 2, "disagree": 0}, "on_each_pair's_order": {"agree": 1, "disagree": 0}, "mean_difference": 0.274, "mean_absolute_difference_as_percent_of_the_mean_size": 16.6, "mean_absolute_difference_in_changes_between_members_as_percent_of_their_mean_size": 14.5}, "LDA against r²SCAN+rVV10": {"on_each_member's_sign": {"agree": 2, "disagree": 0}, "on_each_pair's_order": {"agree": 1, "disagree": 0}, "mean_difference": 0.0345, "mean_absolute_difference_as_percent_of_the_mean_size": 2.1, "mean_absolute_difference_in_changes_between_members_as_percent_of_their_mean_size": 27.3}, "one-shot HSE06 against r²SCAN+rVV10": {"on_each_member's_sign": {"agree": 2, "disagree": 0}, "on_each_pair's_order": {"agree": 1, "disagree": 0}, "mean_difference": 0.305, "mean_absolute_difference_as_percent_of_the_mean_size": 18.6, "mean_absolute_difference_in_changes_between_members_as_percent_of_their_mean_size": 20.0}}}, {"quantity": "the mean surface stress, in N/m", "methods_and_checks": ["Single points, in VASP unless another code is named, on r²SCAN+rVV10 structures that the learned potential PET-MAD searched, at 0 K with static nuclei. One-shot HSE06 is HSE06's energy and levels on r²SCAN+rVV10's orbitals, without self-consistency. It hasn't been checked against measurements. A search with twice the effort, from another seed, found a lower form, by over 0.02 J/m², in 3 of 34 films with an ending or moved ions that keep their phase. The largest gain was 0.09 J/m², or 8% of their mean surface energy. The records give the forms so found, but a film with no such start may have missed as much."], "members": [{"member": "n = 1", "r²SCAN+rVV10": 0.53}, {"member": "n = 3", "r²SCAN+rVV10": 0.2}]}]}